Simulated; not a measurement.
{"formula": "CuAu8Si2", "space_group": "Immm", "property": "optical response and colour of a metal", "method": {"name": "r²SCAN", "program": "dft", "known_error": "In our tests on 21 metals, its reflectance near 633 nm missed the measured one by 4 percentage points in the median, but by 19 to 28 in copper, TiN and AuAl₂, and in an earlier test by 38 in VN."}, "notes": ["The spectrum is that of independent particles, without local fields or spin–orbit coupling. The free electrons' damping isn't calculated, but taken as 0.1 eV. The transitions between bands are smeared by 0.1 eV, and their lifetimes, which would smooth peaks and dips, are left out.", "A reflectance is a flat surface's at normal incidence, and the colour is that of its mirror reflection in daylight. They and ε are means over polarisations. The film is free-standing and has that mean ε, and the sunlight is AM1.5G. The sphere is far smaller than the wavelength, and a value for a range is a mean over photon energy.", "r²SCAN puts the filled d bands of Au too high, so any transitions from them begin too low, in a true metal by some tenths of an eV.", "The lowest plasmon is taken as the first energy at which ε₁ rises through zero with an ε₂ under 2, or under 5 if that zero is sharp. The strongest peak of energy loss can lie far higher. Over 8 eV ε₁ often grazes zero, so the plasmon can be many eV wide, and another zero could have counted. Its energy hasn't been tested against measurement."], "values": {"unscreened_plasma_energy_of_free_electrons_eV": 5.78, "least_unscreened_plasma_energy_over_polarisations_eV": 5.12, "polarisation_of_plasmon_and_onset": "along a", "lowest_plasmon_eV": 11.79, "interband_onset_eV": null, "reflectance_percent": {"450 nm": 61, "550 nm": 67, "633 nm": 69, "650 nm": 69}, "permittivity_at_633_nm": {"ε1": -14, "ε2": 20}, "interband_ε2": {"0.5 eV": 77, "0.75 eV": 49, "1 eV": 49, "1.25 eV": 36, "1.5 eV": 25, "2 eV": 19, "3 eV": 8.7, "5 eV": 5.7}, "plasmonic_quality_−ε1/ε2_at_633_nm": 0.7, "colour_CIELAB": {"L*": 86, "a*": 0, "b*": 5, "C*": 5}, "sunlight_absorbed_by_an_opaque_piece_percent": 30, "daylight_through_a_10_nm_film_percent": 25, "width_of_hyperbolic_range_eV": 0.0, "absorption_of_a_small_sphere_in_water_um2_per_um3": {"400 to 700 nm": 19, "700 to 1350 nm": 3.7}, "mean_interband_ε2_from_800_to_2500_nm": 45}, "structure": {"cell": {"a": 4.525, "b": 7.891, "c": 10.762}, "sites": [["Cu", "2a", 0, 0, 0], ["Au", "4h", 0, 0.2899, 0.5], ["Au", "4i", 0, 0, 0.2672], ["Au", "8l", 0, 0.3199, 0.1328], ["Si", "4j", 0.5, 0, 0.1711]], "relaxed_in": "r²SCAN", "starting_structure": "a calculated one from the Alexandria database"}, "ground_state": {"method": "r²SCAN", "program": "dft", "energy_above_hull_meV_per_atom": 109, "magnetic_order": "none"}, "notes_on_the_results": {"notes": ["The free electrons' plasma energy is 5.78 eV (6.2 along a, 5.1 along b and 6.0 along c). The plasmon is given for light polarised along a, where the crystal conducts best. That polarisation's ε₁ first rises through zero at 5.49 eV, but with an ε₂ of 5.6 that is too damped to count as a plasmon. The lowest zero that is sharp, or has little loss, is the plasmon at 11.79 eV.", "For light polarised along a, the ε₂ of the transitions between bands is already over 1 at 0.3 eV, the lowest energy that is looked at, so no onset is given. A clear window, in which it stays under 1 just above the plasmon, is looked for only where the plasmon lies under 5 eV.", "At 633 nm, depending on the polarisation, it reflects 66% along a, 69% along b and 73% along c, a contrast of 7 points.", "The absorption of a small sphere of it in water has no strong, clear peak between 0.5 and 5 eV, but rises to 75 μm² per μm³ by 5 eV. The sphere's plasmon needs ε₁ near −3.5 and a small ε₂.", "From 6.58 eV to 7.06 eV, ε₁ is negative for one polarisation and positive for another, and that is the widest of several such stretches. But to count as hyperbolic it has to be larger in size than ε₂ in both, and no such range is 0.05 eV wide. Within that stretch it comes nearest at 6.84 eV, where ε is −0.46 + 4.8i along a, −0.06 + 4.1i along b and 0.19 + 4.7i along c.", "The remaining notes are on the crystal's structure and ground state.", "The crystal's relaxation began in space group C2/m with 11 atoms in the primitive cell, and ended within 0.03 Å of the higher symmetry of space group Immm."]}, "run_times": {"this_property": ["r²SCAN single point with independent-particle optics (11 atoms, 320 k-points, 160-point k-mesh for the optics, 149 bands, k·p interpolation between the k-points): 66 s on 16 vCPUs (Intel Xeon)."]}}